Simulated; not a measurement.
{"fragment": "CH3N(C)CH2C", "formula": "C4H5N", "face": "Ni(111)", "about": "Part of a network of reactions for the thermal atomic layer deposition of Ni on itself. The slab was cut from the crystal at rev-vdW-DF2's lattice (a = 3.497 Å), and is 6.1 Å thick, with its lowest 50% of atoms held. It's a magnet in rev-vdW-DF2, with up to 0.7 μB on an atom, and the learned potentials that proposed its structures take no spin. In rev-vdW-DF2's tests of this slab with Cl, CO and an adatom, a finer k-mesh than the energies' moved an energy of adsorption by up to 0.01 eV (0.8%), a wider cell (where the site was the same) by 0.007 eV (0.4%), and more held layers by 0.01 eV (0.6%), where the percentages are of those energies' mean size. r²SCAN+rVV10 makes the clean slab a stronger magnet than rev-vdW-DF2 does (0.81 μB an atom against 0.65), and can stand apart on it: counted from CH₄ and H₂, it puts a C atom 0.48 eV higher, against at most 0.13 on the pure metals without spin.", "method": "Plane-wave PAW DFT. rev-vdW-DF2 made the structures and vibrations, from starts that learned potentials proposed, and r²SCAN+rVV10, optB88-vdW and RPBE are single points on those structures. optB88-vdW is close kin to rev-vdW-DF2, so their agreement shows little, and RPBE has no dispersion, so it binds large fragments too weakly. A star marks what is adsorbed. Each fragment is alone in its cell on a clean face, where a film that grows is crowded and rough. Energies are electronic, with no zero-point energy unless they say so. The slab is Ni64, with its lowest 32 atoms held, in a cell of 0.85 nm² by 22.5 Å, with a dipole correction. Its k-mesh is 2×2 shifted for structures and 3×3 shifted for energies, which are extrapolated from a Gaussian smearing of 0.2 eV. Each energy had a search for lower electronic states. rev-vdW-DF2's also tested for a magnet, and the other methods have spin only where it found one. Free molecules and solids were relaxed in rev-vdW-DF2 too, in cells and meshes of their own, and each method has one cutoff for them and the slab. Atoms count as bonded within 1.22 times the sum of their covalent radii plus 0.1 Å, and hollows of different stacking aren't told apart. Wavenumbers are with the slab held still, so by the reduced mass the stretch of a bond to one of its atoms is too low, by up to about half where that atom is much the lighter.", "search": "The learned potential PET-MAD relaxed 112 starts, which were made by docking it at random sites. It then tried 96 changes to the lowest. Another learned potential relaxed 144 more starts. DFT relaxed 3 of the proposed structures.", "known_errors": ["Against 9 binding energies of H, O and small molecules on Ru, Rh and Ir, derived from measurements, the mean absolute error was 0.33 eV (29% of the mean size) in rev-vdW-DF2, 0.49 (43%) in r²SCAN+rVV10, 0.33 (29%) in optB88-vdW and 0.29 (25%) in RPBE. In rev-vdW-DF2, all of them were too strong. RPBE's error is mostly that of NH₃ and two alkanes, which it binds too weakly or not at all. In rev-vdW-DF2, 7 differences between them of over 0.2 eV (0.61 on average) were 25% off, and 100% had the right sign. So rev-vdW-DF2 missed our pass mark (0.2 eV and 25%, with differences under 50% off and 85% right in sign). Trends between faces are barely tested. No measured case had a halogen, a precursor or a large ligand, or was on Mo or a compound.", "A random 75 early fragments were searched again, about three times as hard and from another seed. In rev-vdW-DF2 that found a state over 0.1 eV lower (3% of a mean formation energy) in 6 of them, by at most 0.8 eV. The larger ones among them had had about 50 to 65 starts on PET-MAD, where later ones have 112."], "first_starts_that_became_something_else_on_PET-MAD": {"CH3N(C)CHCH*": 6, "CH3N(C)CCH* + H*": 4, "cyclo[C(C)CH2N(CH3)]*": 1, "CH3N(C)CC* + 2 H*": 1, "others": 1}, "formation_energy_eV": {"reaction": "4 CH4(g) + NH3(g) → CH3N(C)CH2C* + 7 H2(g)", "rev-vdW-DF2": 4.2, "r²SCAN+rVV10": 5.0, "optB88-vdW": 4.26, "RPBE": 5.96, "range": "1.76 eV, 36% of their mean size (0.80 eV without RPBE)", "signs": "agree"}, "in_rev-vdW-DF2": {"bonded": "C to 3 Ni (×2)", "bonds_to_the_slab_Å": {"C1–Ni(s)": [1.83, 1.85, 1.88], "C6–Ni(s)": [1.82, 1.87, 1.93]}, "own_bonds_Å": {"C1–C2": 1.51, "C2–N5": 1.47, "N5–C6": 1.34, "N5–C7": 1.45}, "bader_charge_e": -0.54, "bader_charges_e": {"C1": -0.43, "C2": 0.33, "N5": -1.09, "C6": 0.12, "C7": 0.34}, "work_function_eV": {"clean": 5.33, "with_it": 3.99}, "d_band_centre_of_the_bonded_atoms_when_clean_eV": -1.46, "moment_of_the_cell_μB": {"clean": 41.45, "with_it": 38.67}, "largest_move_of_a_slab_atom_Å": 0.15, "wavenumbers_cm-1": "52 114 147 168 225 288 352 379 415 491 582 673 874 896 1039 1074 1082 1140 1173 1215 1369 1394 1423 1426 1482 2889 2925 2926 2978 3042", "poses_and_their_eV_above_it_on_the_structures_mesh": [["C to 3 Ni (×2)", 0.0], ["C to 3 Ni (×2)", 0.02]], "structure_Å": "C1 0.00 0.00 1.24; C2 0.24 0.50 2.65; H3 0.86 -0.22 3.21; H4 -0.70 0.66 3.20; N5 0.96 1.78 2.52; C6 1.32 2.10 1.26; C7 1.16 2.65 3.67; H8 1.75 2.12 4.44; H9 0.20 2.95 4.09; H10 1.71 3.53 3.33; Ni(s) -1.26 0.68 0.07; Ni(s) 0.02 -1.46 0.15; Ni(s) 1.25 0.70 0.02; Ni(s) 0.03 2.88 0.06; Ni(s) 2.52 2.88 0.13"}, "run_times": ["a search for a fragment's poses with the learned potential PET-MAD (74 atoms): 674 s on 16 vCPUs (AMD EPYC).", "relaxations with a learned potential, and not DFT (74 atoms): 21 s on one shared H100.", "rev-vdW-DF2 relaxation of a slab, 4 runs (64 to 74 atoms): 78 to 692 s each on 16 vCPUs (AMD EPYC, Intel Xeon).", "rev-vdW-DF2 single point on a slab, with a search for lower electronic states, 3 runs (64 to 74 atoms): 145 to 239 s each on 16 vCPUs (AMD EPYC, Intel Xeon).", "r²SCAN+rVV10 single point on a slab, with a search for lower electronic states, 2 runs (64 to 74 atoms): 550 to 839 s each on 16 vCPUs (Intel Xeon).", "optB88-vdW single point on a slab, with a search for lower electronic states, 2 runs (64 to 74 atoms): 158 to 283 s each on 16 vCPUs (AMD EPYC, Intel Xeon).", "RPBE single point on a slab, with a search for lower electronic states, 2 runs (64 to 74 atoms): 209 to 316 s each on 16 vCPUs (Intel Xeon).", "rev-vdW-DF2 force constants of an adsorbate by finite differences in the DFT code, 2 runs (74 atoms): 702 to 1,815 s each on 16 vCPUs (AMD EPYC, Intel Xeon)."]}